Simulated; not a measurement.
{"formula": "Rb2Cu2HfSe4", "space_group": "C2/m", "property": "refractive index and optical absorption", "method": {"name": "r²SCAN+rVV10 by independent particles, moved to HSE06's gap, without excitons, local fields, phonons or spin–orbit coupling", "program": "dft"}, "notes": ["The remaining notes are on the crystal's structure and ground state.", "r²SCAN+rVV10 puts Cu's and Ag's filled d levels too high, so such a compound's gap is typically 0.6 to 1.1 eV too narrow, and can close."], "caution": "Some of these results are doubtful; see the notes after them.", "values": {"refractive_index_at_589_nm": null, "onset_of_direct_absorption_at_1_per_μm_eV": null}, "structure": {"cell": {"a": 14.503, "b": 3.939, "c": 7.964, "beta": 108.54}, "sites": [["Rb", "4i", 0.1356, 0, 0.5626], ["Cu", "4i", 0.3161, 0, 0.0136], ["Hf", "2a", 0, 0, 0], ["Se", "4i", 0.1923, 0, 0.1745], ["Se", "4i", 0.4814, 0, 0.2209]], "relaxed_in": "r²SCAN+rVV10", "starting_structure": "a calculated one from the Alexandria database"}, "ground_state": {"method": "r²SCAN+rVV10", "program": "dft", "energy_above_hull_meV_per_atom": 0, "magnetic_order": "none"}, "notes_on_the_results": {"notes": ["The unshifted direct gap is under 0.15 eV. The dipoles grow as one over that gap, and a shift doesn't shrink them, so the absorption near the edge can be far too high. So none of the figures in these notes is given as a value.", "Optical spectrum by independent particles, in the DFT code with r²SCAN+rVV10, without excitons, local fields, phonons or spin–orbit coupling. Every transition is moved up by 0.57 eV, which makes the least direct gap 0.64 eV, as in HSE06. That is also its band gap.", "The transition across r²SCAN+rVV10's least direct gap, at Γ, is weak: its Kane energy 2|p|²/m is 0.02 eV, as a mean over polarisations. The first one at that point whose mean Kane energy is 1 eV or more lies 1.59 eV higher.", "Averaged over polarisations, absorption reaches 1 per μm (10⁴ cm⁻¹) at 0.89 eV, which is 0.24 eV above the band gap of 0.64 eV, and 10 per μm at 2.39 eV. At 589 nm (2.10 eV) it is 2.7 per μm.", "Some polarisation reaches 1 per μm at 0.64 eV, but from 1.27 to 1.54 eV none does, and only at 2.06 eV do they all. So no spread is given. The first polarisation lies along b and the last at 29° from c, 90° apart. In between, the strongest absorption falls back to 0.81 per μm, at 1.31 eV.", "Up to 8 eV, the mean ε₂, smoothed by 0.1 eV, has peaks of 0.60 at 0.9 eV, 7.4 at 2.7 eV and 7.0 at 5.8 eV.", "With the ions held, the mean permittivity is 7.39 in the static limit, for a long-wave index of 2.72 and a birefringence of 0.428. At 589 nm the mean refractive index is 3.07 (2.60 perpendicular to the ab plane, 2.89 along b and 3.63 along a), with a birefringence of 1.030. That photon's energy lies above the direct gap, so the index there is the real part of a complex one, and can change fast with the wavelength. The mean index rises by 0.5325 from 656 to 486 nm, for an Abbe number of 3.9, which doesn't count, since the crystal absorbs at or near those wavelengths.", "Sunlight (AM1.5G) offers 61.1 mA/cm² above the band gap of 0.64 eV, of which a film 500 nm thick on a mirror, with no reflection at its front, absorbs 43.2. With only the radiative loss of a perfect absorber with that gap, the film's efficiency would be 14.4%.", "The shift exceeds the gap that it corrects, so the strength of the absorption near the edge is uncertain."], "on_the_method": {"known_error": "Our tests don't cover a spectrum that fails its checks."}}, "run_times": {"this_property": ["HSE06 single point with band energies, 2 runs (9 atoms, 80 k-points): 36 s (bands at 3 k-points) and 53 s (bands at 5 k-points) on 16 vCPUs (Intel Xeon).", "HSE06 single point (9 atoms, 80 k-points): 37 s on 16 vCPUs (Intel Xeon).", "r²SCAN+rVV10 single point with independent-particle optics (9 atoms, 288 k-points, 119 bands, k·p interpolation between the k-points): 33 s on 16 vCPUs (Intel Xeon).", "r²SCAN+rVV10 single point with independent-particle optics (9 atoms, 288 k-points, 1 k-point for the optics, 17 empty bands): 34 s on 16 vCPUs (Intel Xeon).", "Together these used 51 vCPU-minutes."]}}